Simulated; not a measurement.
{"subject": "A step of wet etching: the Ge–Si bond of Ge(SiH₃)(OH)₂–SiH₃, attacked in water by HF₂⁻, with 2 further water molecules", "context": "The cluster is a free molecule that stands for one site of SiGe, with no lattice to hold it. The etchant is met in buffered and dilute HF. Clusters and etchants are crossed systematically, so this needn't be a workable etch, and one step's rate isn't a film's etch rate.", "cluster_smiles": "[OH][Ge:1]([OH])([SiH3])[SiH3:2]", "etchant_smiles": "[F-:3].F", "numbered_atoms": "1 is the centre, 2 leaves it, and 3 or an atom like it attacks. Protons on N, O, S and halogens are free to move, so the names are of the starting forms.", "total_charge": -1, "method": {"search": "A learned potential (OrbMol-v2), with a correction for the solvent that we fitted to DFT, searched at random for the complexes, intermediates and saddles, with protons passing directly or by way of the other molecules. It kept only paths on which the named etchant breaks the named bond, though a water may bind the centre too, and which leave the cluster's other bonds whole. So an attack by another of the molecules, on another bond or on a capping group may be faster. Most of that search ran on a quicker network that we taught to copy the potential, which then refined the lowest. All structures are closed shells, so no path by way of radicals, or of the solid's own electrons and holes, was searched.", "structures_and_vibrations": "B3LYP-D4 in PySCF, in a C-PCM continuum of water with SMD's radii (but at least 2 Å for metals), then converged the lowest candidates, followed each saddle downhill to both its ends by relaxations in short steps, and gave the vibrations, by differences of its forces. Its basis is def2-SVP on H to F, and def2-TZVP on heavier atoms without the main groups' f functions, with diffuse functions on N, chalcogens and halogens. Every structure, vibration and energy here is from DFT or beyond. ", "energies": "Final energies are single points by PySCF, in the def2-TZVPD basis with density fitting, in SMD's continuum of water at 25 °C, with SMD18's radii for Br and I and at least 2 Å for each metal. Elements past Kr have def2's scalar-relativistic core potentials, and there is no other relativity, no spin–orbit coupling and no counterpoise correction. The second continuum is C-PCM, with 1.2 times the van der Waals radii (1.32 Å for H, and at least 2.4 Å for metals) and no surface tensions. The values in a vacuum are on the same structures. There most ions with two or more negative charges don't bind their last electrons, which only the basis holds in. CCSD(T) is a composite estimate of its basis limit in a vacuum, with ωB97M-V's solvation energy added: Hartree–Fock in quadruple zeta, MP2's correlation extrapolated from triple and quadruple zeta (both by PySCF), and Psi4's DLPNO-CCSD(T) less its local MP2 in triple zeta, with its normal cut-offs, but for a tight one on pairs and looser ones on triples. The bases are jun-cc-pV(n+d)Z for H, B to F and Al to Cl, cc-pwCVnZ for the d block, and aug-cc-pwCVnZ less its highest diffuse shell for the heavier p block, with core potentials from Cu on. The d block's outer cores and the heavier p block's d shells are correlated, and other cores are frozen. On 14 small reactions of ours, the local approximation was 0.014 eV (0.6% of their mean size) from canonical CCSD(T) on average, and at most 0.04 eV (3%), and bound every complex a little too weakly.", "charges_and_bond_orders": "Charges, Wiberg's bond orders (both in intrinsic atomic orbitals) and frontier levels are ωB97M-V's in SMD. Atoms are numbered by their lines in that point's own structure, and angles are in degrees.", "free_energies": "A free energy adds to each method's energy the zero-point and thermal terms of a rigid rotor and harmonic oscillator, with Grimme's free-rotor entropy for soft modes, at 1 mol/L. Each state is the lowest arrangement that was found for it, with no symmetry number or entropy of conformers, so values are for one bond. Changes of conformer and of hydrogen bonds, the moves of protons away from an intermediate's centre or within the reactants' and products' complexes, and a metal's uptake of water are all taken to be fast.", "barriers_and_rates": "The barrier is the largest rise in free energy along the path, from the separate reactants, their complex, or any intermediate that is reached before that rise's top. B3LYP-D4, with estimated thermal terms, judges which minima off the path are so reached. But where such a minimum seemed deep enough to raise the barrier, and its way in lay within about 30 kJ/mol of that top, ωB97M-V at 25 °C settles it for all methods. Every method's barrier is along the path that is lowest by ωB97M-V, which needn't be its own lowest. Rates are Eyring's, with no tunnelling or recrossing. The continuum is that of pure water at 25 °C at every temperature, which is a rough stand-in for a hot or concentrated bath, and its own entropy is counted in the energy. Bringing molecules together costs a gas's entropy here, so a barrier from the separate reactants probably grows too fast with temperature, by roughly 15 kJ/mol in 100 K, and these rates give no reliable activation energy."}, "known_errors": "These calculations missed their check against measurements, in every method. On 31 measured rates of molecules in water, ωB97M-V's barriers are 13 kJ/mol (17%) off on average, which is over a hundredfold in rate. It orders 49 of 53 clearly different pairs of molecules' rates rightly, but its differences are about as far off as the measured ones are large. Against 19 etch rates of Si, Ge and their compounds, each taken as one site's barrier, it's 27 kJ/mol (30%) off, and orders only 16 of 21 clear pairs rightly, so it doesn't predict selectivities. Its 22 activation energies are 30 kJ/mol (51%) too low on average. No molecule tested an oxidation, fluoride's attack on Si, or any bond of Si or Ge but Si–O, and nothing tested HfO₂, ZrO₂, a low-k film or any III–V compound but AlN. For bonds of Ge, ωB97M-V rightly makes SiGe slower than Si in TMAH, but with a barrier 40 kJ/mol (46%) too high. That of Ge in H₂O₂ is 57 (83%) too high, which wrongly makes it slower than Si there, though it really etches far faster. In our own tests, three new searches in place of the one, with an earlier and less thorough way of following them up, moved 102 barriers by 4 kJ/mol (6%) on average, 13 of them by over 10, and by at most 26. Converging and vibrating the structures again in a triple-zeta basis on every atom moved 21 smaller cases' barriers by 1.2 kJ/mol (1.4%) on average, and by at most 4. The forces leave out the grid's response. Adding it, on a finer grid, moved 34 structures' free energies by 0.3 kJ/mol on average (0.4% of a typical barrier), and by at most 3.", "separate_reactants": {"about": "The zero of every level is the cluster alone at 1 mol/L, and the etchant together with its waters at 1 mol/L, each in the continuum. The etchant's waters are arranged as in a further search, for forms with fewer hydrogen bonds, whose softer vibrations lower the free energy. ", "cluster": {"centre": "Ge2", "centre's_charge": 0.85, "centre's_neighbours": [{"atoms": "Ge2–Si5", "group": "SiH₃, which leaves", "length_ang": 2.409, "bond_order": 0.93, "charge": 0.41}, {"atoms": "Ge2–O1", "group": "OH", "length_ang": 1.83, "bond_order": 0.74, "charge": -0.89, "hydrogen_bonds_accepted": 0, "angle_from_the_leaving_atom": 109}, {"atoms": "Ge2–O3", "group": "OH", "length_ang": 1.83, "bond_order": 0.74, "charge": -0.89, "hydrogen_bonds_accepted": 0, "angle_from_the_leaving_atom": 110}, {"atoms": "Ge2–Si4", "group": "SiH₃", "length_ang": 2.398, "bond_order": 0.96, "charge": 0.44, "angle_from_the_leaving_atom": 123}], "highest_filled_eV": -9.511, "lowest_empty_eV": 0.824}, "etchant_with_its_waters": {"molecules": "HF₂⁻ + 2 H₂O", "highest_filled_eV": -11.267, "imaginary_modes_counted_as_real_per_cm": ["16i", "4i"]}}, "mechanism": "associative: the centre takes a new group, and the bond breaks afterwards", "lowest_path_found": [{"point": "the reactants' complex", "molecules": "GeSi₂H₈O₂ + HF₂⁻ + 2 H₂O", "free_energy_at_25_C_kJ_per_mol": {"ωB97M-V": 26.2, "PBE0-D3(BJ)": 22.7, "r²SCAN-D4": 17.7, "LC-ωPBE-D3(BJ)": 29.2, "ωB97M-V in C-PCM": 21.2}, "energy_without_thermal_terms_by_ωB97M-V_kJ_per_mol": -42.6, "centre": "Ge2", "centre's_charge": 0.83, "centre's_neighbours": [{"atoms": "Ge2–Si5", "group": "SiH₃, which leaves", "length_ang": 2.401, "bond_order": 0.96, "charge": 0.44}, {"atoms": "Ge2–O1", "group": "OH", "length_ang": 1.829, "bond_order": 0.75, "charge": -0.86, "hydrogen_bonds_accepted": 1, "angle_from_the_leaving_atom": 106}, {"atoms": "Ge2–O3", "group": "OH", "length_ang": 1.831, "bond_order": 0.74, "charge": -0.86, "hydrogen_bonds_accepted": 1, "angle_from_the_leaving_atom": 106}, {"atoms": "Ge2–Si4", "group": "SiH₃", "length_ang": 2.407, "bond_order": 0.93, "charge": 0.42, "angle_from_the_leaving_atom": 122}], "imaginary_modes_counted_as_real_per_cm": ["7i"]}, {"point": "saddle 1", "what": "Between the two ends of its descents, Ge2–F7 forms, H11 moves from O3 to F6, H18 moves from F7 to O9 and H21 moves from O9 to O3.", "unstable_mode_per_cm": "973i", "that_mode_mostly_changes": ["O9–H21", "O3–H21"], "free_energy_at_25_C_kJ_per_mol": {"ωB97M-V": 70.9, "PBE0-D3(BJ)": 65.7, "r²SCAN-D4": 52.7, "LC-ωPBE-D3(BJ)": 70.3, "ωB97M-V in C-PCM": 67.8}, "energy_without_thermal_terms_by_ωB97M-V_kJ_per_mol": 6.8, "centre": "Ge2", "centre's_charge": 0.83, "centre's_neighbours": [{"atoms": "Ge2–Si5", "group": "SiH₃, which leaves", "length_ang": 2.398, "bond_order": 0.95, "charge": 0.45}, {"atoms": "Ge2–O1", "group": "OH", "length_ang": 1.839, "bond_order": 0.73, "charge": -0.85, "hydrogen_bonds_accepted": 1, "angle_from_the_leaving_atom": 110}, {"atoms": "Ge2–O3", "group": "OH", "length_ang": 1.861, "bond_order": 0.67, "charge": -0.8, "hydrogen_bonds_accepted": 1, "angle_from_the_leaving_atom": 106}, {"atoms": "Ge2–Si4", "group": "SiH₃", "length_ang": 2.396, "bond_order": 0.94, "charge": 0.44, "angle_from_the_leaving_atom": 124}, {"atoms": "Ge2–F7", "group": "F", "length_ang": 2.895, "bond_order": 0.05, "charge": -0.69, "hydrogen_bonds_accepted": 1, "angle_from_the_leaving_atom": 69}], "other_changing_bonds": [{"atoms": "O3–H11", "length_ang": 1.072, "bond_order": 0.58}, {"atoms": "O3–H21", "length_ang": 1.213, "bond_order": 0.42}, {"atoms": "F6–H11", "length_ang": 1.337, "bond_order": 0.25}, {"atoms": "F7–H18", "length_ang": 1.249, "bond_order": 0.32}, {"atoms": "O9–H18", "length_ang": 1.119, "bond_order": 0.52}, {"atoms": "O9–H21", "length_ang": 1.208, "bond_order": 0.42}]}, {"point": "intermediate 1", "what": "an adduct", "molecules": "GeSi₂H₈O₂F⁻ + HF + 2 H₂O", "free_energy_at_25_C_kJ_per_mol": {"ωB97M-V": 45.2, "PBE0-D3(BJ)": 50.1, "r²SCAN-D4": 39.7, "LC-ωPBE-D3(BJ)": 53.3, "ωB97M-V in C-PCM": 40.2}, "energy_without_thermal_terms_by_ωB97M-V_kJ_per_mol": -25.9, "centre": "Ge2", "centre's_charge": 0.89, "centre's_neighbours": [{"atoms": "Ge2–Si5", "group": "SiH₃, which leaves", "length_ang": 2.398, "bond_order": 0.94, "charge": 0.4}, {"atoms": "Ge2–O1", "group": "OH", "length_ang": 2.035, "bond_order": 0.44, "charge": -0.83, "hydrogen_bonds_accepted": 1, "angle_from_the_leaving_atom": 93}, {"atoms": "Ge2–O3", "group": "OH", "length_ang": 1.844, "bond_order": 0.7, "charge": -0.85, "hydrogen_bonds_accepted": 1, "angle_from_the_leaving_atom": 115}, {"atoms": "Ge2–Si4", "group": "SiH₃", "length_ang": 2.394, "bond_order": 0.94, "charge": 0.42, "angle_from_the_leaving_atom": 129}, {"atoms": "Ge2–F6", "group": "F", "length_ang": 2.011, "bond_order": 0.35, "charge": -0.66, "hydrogen_bonds_accepted": 1, "angle_from_the_leaving_atom": 92}]}, {"point": "saddle 2", "what": "Between the two ends of its descents, Ge2–Si5 breaks, H10 moves from O1 to Si5 and H18 moves from F7 to O1.", "unstable_mode_per_cm": "61i", "that_mode_mostly_changes": ["Ge2–Si5", "Si5–H10"], "free_energy_at_25_C_kJ_per_mol": {"ωB97M-V": 141.4, "PBE0-D3(BJ)": 143.4, "r²SCAN-D4": 138.3, "LC-ωPBE-D3(BJ)": 160.2, "ωB97M-V in C-PCM": 137.3}, "energy_without_thermal_terms_by_ωB97M-V_kJ_per_mol": 81.3, "centre": "Ge2", "centre's_charge": 1.32, "centre's_neighbours": [{"atoms": "Ge2–Si5", "group": "SiH₃, which leaves", "length_ang": 3.513, "bond_order": 0.12, "charge": -0.27}, {"atoms": "Ge2–O1", "group": "OH", "length_ang": 1.837, "bond_order": 0.66, "charge": -0.78, "hydrogen_bonds_accepted": 2, "angle_from_the_leaving_atom": 68}, {"atoms": "Ge2–O3", "group": "OH", "length_ang": 1.775, "bond_order": 0.84, "charge": -0.88, "hydrogen_bonds_accepted": 0, "angle_from_the_leaving_atom": 90}, {"atoms": "Ge2–Si4", "group": "SiH₃", "length_ang": 2.381, "bond_order": 0.93, "charge": 0.45, "angle_from_the_leaving_atom": 75}, {"atoms": "Ge2–F6", "group": "F", "length_ang": 1.805, "bond_order": 0.58, "charge": -0.6, "hydrogen_bonds_accepted": 0, "angle_from_the_leaving_atom": 162}], "other_changing_bonds": [{"atoms": "O1–H18", "length_ang": 1.432, "bond_order": 0.25}, {"atoms": "Si5–H10", "length_ang": 2.388, "bond_order": 0.13}, {"atoms": "F7–H18", "length_ang": 1.008, "bond_order": 0.56}]}, {"point": "the products' complex", "molecules": "GeSiH₅O₂F₂⁻ + SiH₄ + 2 H₂O", "free_energy_at_25_C_kJ_per_mol": {"ωB97M-V": -25.7, "PBE0-D3(BJ)": 1.6, "r²SCAN-D4": -22.1, "LC-ωPBE-D3(BJ)": -8.4, "ωB97M-V in C-PCM": -26.5}, "energy_without_thermal_terms_by_ωB97M-V_kJ_per_mol": -93.4, "centre": "Ge2", "centre's_charge": 1.39, "centre's_neighbours": [{"atoms": "Ge2–Si5", "group": "SiH₄, which leaves", "length_ang": 4.257, "bond_order": 0, "charge": 0.58}, {"atoms": "Ge2–O1", "group": "OH", "length_ang": 1.814, "bond_order": 0.73, "charge": -0.89, "hydrogen_bonds_accepted": 0}, {"atoms": "Ge2–O3", "group": "OH", "length_ang": 1.824, "bond_order": 0.69, "charge": -0.85, "hydrogen_bonds_accepted": 1}, {"atoms": "Ge2–Si4", "group": "SiH₃", "length_ang": 2.388, "bond_order": 0.9, "charge": 0.38}, {"atoms": "Ge2–F6", "group": "F", "length_ang": 1.889, "bond_order": 0.46, "charge": -0.66, "hydrogen_bonds_accepted": 0}, {"atoms": "Ge2–F7", "group": "F", "length_ang": 1.964, "bond_order": 0.38, "charge": -0.65, "hydrogen_bonds_accepted": 1}]}], "barrier": {"at_25_C_kJ_per_mol": {"ωB97M-V": 141.4, "PBE0-D3(BJ)": 143.4, "r²SCAN-D4": 138.3, "LC-ωPBE-D3(BJ)": 160.2, "ωB97M-V in C-PCM": 137.3}, "range_over_the_methods_kJ_per_mol": 22.9, "that_range_as_percent_of_ωB97M-V's_barrier": 16, "by_ωB97M-V_it_runs": "from the separate reactants to saddle 2", "its_parts_by_ωB97M-V_kJ_per_mol": {"energy_in_a_vacuum": 5.9, "the_continuum": 75.4, "zero_point_energy": 3.9, "thermal_enthalpy": -0.7, "minus_T_times_entropy": 56.8}, "the_same_rise_by_the_structures'_B3LYP-D4_kJ_per_mol": 159.8}, "rates": [{"celsius": 25, "barrier_by_ωB97M-V_kJ_per_mol": 141.4, "log10_of_the_rate_per_second_with_1_mol_per_L_of_etchant": {"ωB97M-V": -12.0, "PBE0-D3(BJ)": -12.3, "r²SCAN-D4": -11.4, "LC-ωPBE-D3(BJ)": -15.3, "ωB97M-V in C-PCM": -11.3}, "log10_of_the_dilute_rate_constant_from_the_separate_reactants_by_ωB97M-V_L_per_mol_s": -12.0}, {"celsius": 80, "barrier_by_ωB97M-V_kJ_per_mol": 152.0, "log10_of_the_rate_per_second_with_1_mol_per_L_of_etchant": {"ωB97M-V": -9.6, "PBE0-D3(BJ)": -9.9, "r²SCAN-D4": -9.2, "LC-ωPBE-D3(BJ)": -12.4, "ωB97M-V in C-PCM": -9.0}}], "another_path": {"mechanism": "associative: the centre takes a new group, and the bond breaks afterwards", "points": ["the reactants' complex", "saddle 1", "intermediate 1", {"point": "saddle 3", "what": "Between the two ends of its descents, Ge2–Si5 breaks.", "unstable_mode_per_cm": "40i", "that_mode_mostly_changes": ["Ge2–Si5"], "free_energy_at_25_C_kJ_per_mol": {"ωB97M-V": 139.4, "PBE0-D3(BJ)": 137.9, "r²SCAN-D4": 131.9, "LC-ωPBE-D3(BJ)": 157.8, "ωB97M-V in C-PCM": 133.4}, "energy_without_thermal_terms_by_ωB97M-V_kJ_per_mol": 71.7, "centre": "Ge2", "centre's_charge": 1.34, "centre's_neighbours": [{"atoms": "Ge2–Si5", "group": "SiH₃, which leaves", "length_ang": 3.617, "bond_order": 0.08, "charge": -0.27}, {"atoms": "Ge2–O1", "group": "OH", "length_ang": 1.808, "bond_order": 0.73, "charge": -0.84, "hydrogen_bonds_accepted": 1, "angle_from_the_leaving_atom": 66}, {"atoms": "Ge2–O3", "group": "OH", "length_ang": 1.784, "bond_order": 0.81, "charge": -0.89, "hydrogen_bonds_accepted": 0, "angle_from_the_leaving_atom": 90}, {"atoms": "Ge2–Si4", "group": "SiH₃", "length_ang": 2.385, "bond_order": 0.92, "charge": 0.44, "angle_from_the_leaving_atom": 75}, {"atoms": "Ge2–F7", "group": "F", "length_ang": 1.802, "bond_order": 0.58, "charge": -0.6, "hydrogen_bonds_accepted": 0, "angle_from_the_leaving_atom": 162}]}, {"point": "intermediate 2", "what": "an intermediate with the bond broken and a new group on the centre", "molecules": "GeSiH₅O₂F + SiH₃⁻ + HF + 2 H₂O", "free_energy_at_25_C_kJ_per_mol": {"ωB97M-V": 135.4, "PBE0-D3(BJ)": 135.7, "r²SCAN-D4": 126.3, "LC-ωPBE-D3(BJ)": 155.1, "ωB97M-V in C-PCM": 130.2}, "energy_without_thermal_terms_by_ωB97M-V_kJ_per_mol": 69.8, "centre": "Ge2", "centre's_charge": 1.34, "centre's_neighbours": [{"atoms": "Ge2–Si5", "group": "SiH₃, which leaves", "length_ang": 4.018, "bond_order": 0, "charge": -0.27}, {"atoms": "Ge2–O1", "group": "OH", "length_ang": 1.787, "bond_order": 0.79, "charge": -0.86, "hydrogen_bonds_accepted": 1, "angle_from_the_leaving_atom": 53}, {"atoms": "Ge2–O3", "group": "OH", "length_ang": 1.778, "bond_order": 0.83, "charge": -0.88, "hydrogen_bonds_accepted": 0, "angle_from_the_leaving_atom": 154}, {"atoms": "Ge2–Si4", "group": "SiH₃", "length_ang": 2.39, "bond_order": 0.92, "charge": 0.45, "angle_from_the_leaving_atom": 71}, {"atoms": "Ge2–F6", "group": "F", "length_ang": 1.82, "bond_order": 0.55, "charge": -0.58, "hydrogen_bonds_accepted": 1, "angle_from_the_leaving_atom": 98}]}, {"point": "saddle 4", "what": "Between the two ends of its descents, H18 moves from F7 to O8 and H20 moves from O8 to Si5.", "unstable_mode_per_cm": "397i", "that_mode_mostly_changes": ["Si5–H20", "O8–H20", "F7–H18"], "free_energy_at_25_C_kJ_per_mol": {"ωB97M-V": 141.6, "PBE0-D3(BJ)": 136.0, "r²SCAN-D4": 124.7, "LC-ωPBE-D3(BJ)": 154.7, "ωB97M-V in C-PCM": 141.3}, "energy_without_thermal_terms_by_ωB97M-V_kJ_per_mol": 81.5, "centre": "Ge2", "centre's_charge": 1.39, "centre's_neighbours": [{"atoms": "Ge2–Si5", "group": "SiH₃, which leaves", "length_ang": 4.813, "bond_order": 0, "charge": -0.14}, {"atoms": "Ge2–O1", "group": "OH", "length_ang": 1.773, "bond_order": 0.82, "charge": -0.91, "hydrogen_bonds_accepted": 0, "angle_from_the_leaving_atom": 103}, {"atoms": "Ge2–O3", "group": "OH", "length_ang": 1.797, "bond_order": 0.75, "charge": -0.86, "hydrogen_bonds_accepted": 1, "angle_from_the_leaving_atom": 64}, {"atoms": "Ge2–Si4", "group": "SiH₃", "length_ang": 2.397, "bond_order": 0.9, "charge": 0.42, "angle_from_the_leaving_atom": 64}, {"atoms": "Ge2–F6", "group": "F", "length_ang": 1.793, "bond_order": 0.59, "charge": -0.6, "hydrogen_bonds_accepted": 0, "angle_from_the_leaving_atom": 157}], "other_changing_bonds": [{"atoms": "Si5–H20", "length_ang": 2.012, "bond_order": 0.39}, {"atoms": "F7–H18", "length_ang": 1.298, "bond_order": 0.28}, {"atoms": "O8–H18", "length_ang": 1.093, "bond_order": 0.55}, {"atoms": "O8–H20", "length_ang": 1.116, "bond_order": 0.53}]}, "the products' complex"], "barrier_at_25_C_kJ_per_mol": {"ωB97M-V": 141.6, "PBE0-D3(BJ)": 137.9, "r²SCAN-D4": 131.9, "LC-ωPBE-D3(BJ)": 157.8, "ωB97M-V in C-PCM": 141.3}}, "net_reaction": {"about": "That bond's reaction with the neutral reagent, between separate molecules in the continuum with no explicit water, each at 1 mol/L but for water, which is pure. Against eight measured equilibria, ωB97M-V's net reactions are 28 kJ/mol (109%) too favourable for the four in which HF replaces a borate's OH, and 6 (47%) off on average for the rest. Against the NBS tables (Wagman et al., J. Phys. Chem. Ref. Data 11, Suppl. 2, 1982), ωB97M-V in SMD hydrates a lone HF 14 kJ/mol (43%) too weakly, and a water 4 kJ/mol (16%) too strongly, which by itself makes the side with HF too high.", "smiles": "F + [OH][Ge]([OH])([SiH3])[SiH3] >> [OH][Ge]([OH])([F])[SiH3] + [SiH4]", "free_energy_at_25_C_kJ_per_mol": {"ωB97M-V": -73.9, "PBE0-D3(BJ)": -56.6, "r²SCAN-D4": -72.8, "LC-ωPBE-D3(BJ)": -64.5, "CCSD(T)": -65.0, "ωB97M-V in C-PCM": -73.4}, "energy_without_thermal_terms_by_ωB97M-V_kJ_per_mol": -66.2}, "other_saddles_or_held_points": {"about": "These are the structures' own B3LYP-D4 energies, with no thermal terms, above the reactants' complex. None is on the paths above.", "list": [{"between": ["intermediate 2", "a side reaction's product"], "is_a_saddle": true, "energy_kJ_per_mol": 137.3, "changing_bonds_ang": ["Ge–Si 3.77"]}, {"between": ["the reactants' complex", "intermediate 2"], "is_a_saddle": true, "energy_kJ_per_mol": 139.8, "changing_bonds_ang": ["Ge–Si 3.73"]}, {"between": ["the products' complex", "a side reaction's product"], "is_a_saddle": true, "energy_kJ_per_mol": 152.1, "changing_bonds_ang": ["Ge–Si 3.09", "Ge–F 1.88", "Si–F 3.22", "Si–H 2.18", "F–H 0.99"]}]}, "starts_in_the_search": 8644, "series": ["Ge–SiH₃, with OH or SiH₃ on the centre, in which what changes is the number of SiH₃ groups on the centre", "Ge(SiH₃)–SiH₃, with H or OH on the centre, in which what changes is the number of OH groups on the centre", "Ge(SiH₃)–SiH₃, with OH or F on the centre, in which what changes is the number of F groups on the centre", "M(OH)₂ with two M′H₃ groups, one of which leaves, in which what changes is the elements M and M′", "Ge(SiH₃)(OH)₂–SiH₃ with each etchant"], "structures_ang": {"the separate cluster": ["O -0.869 -1.745 0.795", "Ge -0.064 -0.153 0.389", "O 0.074 0.758 1.970", "Si 2.197 -0.765 -0.128", "Si -1.464 1.079 -1.136", "H -1.830 -1.659 0.901", "H -0.764 1.171 2.234", "H 2.761 -1.532 1.010", "H 2.994 0.466 -0.354", "H 2.204 -1.599 -1.355", "H -0.835 2.392 -1.423", "H -1.609 0.303 -2.392", "H -2.795 1.282 -0.510"], "the reactants' complex": ["O 0.348 0.879 -1.285", "Ge 0.712 -0.458 -0.092", "O -0.884 -0.818 0.730", "Si 1.394 -2.418 -1.311", "Si 2.106 0.527 1.596", "F -1.667 -0.021 -2.826", "F -2.637 -1.340 -1.230", "O -0.716 3.033 0.140", "O -1.897 1.332 2.068", "H -0.350 0.593 -1.925", "H -1.540 0.517 1.629", "H 0.313 -2.816 -2.246", "H 2.632 -2.115 -2.072", "H 1.658 -3.520 -0.351", "H 2.668 -0.553 2.445", "H 1.302 1.455 2.427", "H 3.209 1.263 0.931", "H -1.567 -1.086 0.066", "H -2.170 -0.686 -2.045", "H -1.156 2.528 0.858", "H -0.324 2.327 -0.422", "H -1.433 1.378 2.917"], "saddle 1": ["O -1.168 1.810 0.873", "Ge -0.442 0.144 0.594", "O 1.235 0.559 -0.098", "Si -1.776 -0.809 -1.152", "Si -0.028 -0.946 2.690", "F 1.211 1.842 -2.137", "F 0.404 -2.594 0.178", "O -0.971 3.210 -1.566", "O 2.410 -1.521 -0.445", "H -0.770 2.270 1.629", "H 1.216 1.129 -1.005", "H -0.893 -1.232 -2.264", "H -2.537 -1.966 -0.624", "H -2.738 0.208 -1.654", "H -0.254 0.034 3.787", "H 1.375 -1.416 2.750", "H -0.975 -2.073 2.859", "H 1.500 -2.119 -0.184", "H -0.148 2.738 -1.855", "H -1.136 2.820 -0.682", "H 1.896 -0.437 -0.307", "H 2.587 -1.652 -1.389"], "intermediate 1": ["O -0.297 -2.321 -0.434", "Ge -0.311 -0.287 -0.407", "O 1.404 -0.273 -1.083", "Si -2.075 -0.144 -2.018", "Si -0.442 -0.205 1.986", "F -0.222 1.718 -0.540", "F -2.294 -3.482 0.123", "O 3.085 0.871 0.829", "O 1.462 3.186 0.853", "H -1.401 -2.961 -0.118", "H 1.667 -1.179 -1.307", "H -2.605 -1.476 -2.409", "H -1.549 0.539 -3.229", "H -3.186 0.667 -1.457", "H 0.544 -1.161 2.557", "H -0.186 1.150 2.532", "H -1.804 -0.639 2.398", "H 1.809 3.873 0.265", "H 0.419 -2.698 0.101", "H 2.619 1.731 0.916", "H 2.559 0.407 0.138", "H 0.804 2.685 0.306"], "saddle 2": ["O 0.095 0.312 -1.064", "Ge 0.745 -0.563 0.415", "O -0.147 -2.072 0.697", "Si 1.315 0.756 2.314", "Si -2.148 1.285 1.162", "F 2.255 -1.132 -0.392", "F -0.490 -0.946 -3.070", "O 1.895 2.433 -1.659", "O -0.813 -3.307 -1.640", "H -0.699 0.783 -0.668", "H -0.383 -2.544 -0.147", "H 0.244 0.591 3.319", "H 1.417 2.146 1.820", "H 2.619 0.284 2.845", "H -3.466 1.663 0.497", "H -2.016 2.495 2.077", "H -2.703 0.305 2.185", "H -0.248 -0.415 -2.249", "H 2.111 2.759 -0.772", "H 1.264 1.701 -1.496", "H -0.706 -2.571 -2.276", "H -0.143 -3.959 -1.899"], "the products' complex": ["O -1.952 -2.277 1.514", "Ge -0.882 -1.097 0.646", "O 0.105 -0.065 1.781", "Si -0.966 -0.756 -1.717", "Si 3.202 -0.679 -0.482", "F 0.487 -2.399 0.631", "F -2.298 0.247 0.847", "O -2.092 2.763 -0.006", "O 0.627 2.490 0.762", "H -2.804 -1.849 1.697", "H 0.938 -0.523 1.980", "H -2.358 -1.013 -2.164", "H -0.610 0.653 -2.008", "H -0.039 -1.668 -2.428", "H 2.001 -0.044 -1.071", "H 3.304 -2.087 -0.936", "H 3.124 -0.626 0.998", "H -2.226 1.828 0.284", "H -2.206 2.742 -0.968", "H 4.408 0.064 -0.930", "H 0.509 1.587 1.134", "H -0.271 2.711 0.436"], "saddle 3": ["O -0.824 1.377 -0.277", "Ge 0.867 1.404 -0.915", "O 1.267 -0.099 -1.790", "Si 2.625 2.178 0.499", "Si 0.501 -0.489 2.145", "F -0.864 -1.301 -3.022", "F 0.580 2.580 -2.250", "O -2.483 -2.257 0.687", "O -2.395 -0.518 -1.388", "H -0.701 0.932 0.609", "H 0.509 -0.515 -2.260", "H 1.988 2.961 1.579", "H 3.537 3.035 -0.302", "H 3.343 0.995 1.020", "H -0.544 -1.559 2.487", "H 1.624 -1.458 1.799", "H 0.920 -0.194 3.579", "H -1.580 -0.980 -2.300", "H -2.248 -3.163 0.431", "H -1.784 -1.990 1.316", "H -1.891 0.246 -0.997", "H -2.449 -1.183 -0.649"], "intermediate 2": ["O -0.872 -0.276 -0.524", "Ge 0.201 -0.897 0.764", "O 0.573 -2.589 0.365", "Si -0.381 -0.473 3.042", "Si -2.163 2.349 0.916", "F 1.772 -0.044 0.424", "F 0.821 -2.951 -2.351", "O 0.329 -0.685 -2.895", "O 2.599 0.589 -2.152", "H -1.331 0.573 -0.171", "H 0.658 -2.756 -0.602", "H -1.820 -0.778 3.190", "H -0.084 0.952 3.299", "H 0.450 -1.360 3.890", "H -1.216 3.464 1.345", "H -2.906 2.202 2.239", "H -3.192 3.224 0.207", "H 0.615 -1.952 -2.632", "H 1.173 -0.177 -2.759", "H -0.222 -0.430 -2.107", "H 2.397 0.464 -1.203", "H 2.602 1.550 -2.285"], "saddle 4": ["O 2.194 -1.246 1.780", "Ge 1.435 -1.494 0.196", "O -0.293 -1.859 0.530", "Si 1.884 0.047 -1.584", "Si -1.596 2.230 -0.139", "F 2.138 -3.090 -0.222", "F 1.019 0.603 3.157", "O -1.108 0.170 2.161", "O -1.819 -1.176 -1.603", "H 1.770 -0.510 2.314", "H -0.861 -1.680 -0.268", "H 1.422 1.377 -1.132", "H 3.345 0.028 -1.818", "H 1.138 -0.414 -2.775", "H -0.581 3.311 -0.458", "H -1.662 1.585 -1.521", "H -2.869 3.053 -0.224", "H -0.153 0.403 2.638", "H -0.921 -0.652 1.631", "H -1.290 0.945 1.379", "H -1.418 -1.430 -2.449", "H -1.774 -0.200 -1.593"]}, "run_times": ["search by a learned potential (OrbMol-v2) plus a model of solvation, 3 runs (9 to 22 atoms): 35 to 1,295 s each on 16 vCPUs (AMD EPYC).", "convergence of saddles, with the descents to their ends, by B3LYP-D4 in C-PCM water, in PySCF, 5 runs (22 atoms): 436 to 1,570 s each on 8 vCPUs (AMD EPYC, Intel Xeon).", "relaxation of the lowest candidates by B3LYP-D4 in C-PCM water, in PySCF, 4 runs (22 atoms): 275 to 348 s each on 8 vCPUs (AMD EPYC, Intel Xeon).", "vibrations by B3LYP-D4 in C-PCM water, in PySCF, 9 runs (13 to 22 atoms): 110 to 687 s each on 16 vCPUs (AMD EPYC, Intel Xeon).", "def2-TZVPD single points in PySCF, in four functionals in SMD water, and in ωB97M-V also in C-PCM and a vacuum, 15 runs (2 to 22 atoms): 11 to 864 s each on 4 vCPUs (AMD EPYC, Intel Xeon).", "relaxation of the lowest candidates by B3LYP-D4 in C-PCM water, in PySCF, 5 runs (2 to 13 atoms): 12 to 128 s each on 4 vCPUs (AMD EPYC, Intel Xeon).", "vibrations by B3LYP-D4 in C-PCM water, in PySCF, 4 runs (2 to 10 atoms): 7 to 150 s each on 4 vCPUs (AMD EPYC).", "search by a learned potential (OrbMol-v2) plus a model of solvation, 3 runs (2 to 10 atoms): 11 to 65 s each on 4 vCPUs (AMD EPYC)."]}